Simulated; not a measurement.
{"property": "migration barrier of a dopant or an impurity", "host": "MoS2", "host_structure": "bulk 2H", "guest": "In", "defect": "interstitial In", "charge": 1, "unpaired_electrons": 0, "choice_of_charge": "A rough first look in r²SCAN tried the charges +3 and +1. This one was taken as the lowest of those over part of the gap. It needn't be the stable one at a given Fermi level.", "definition": "The highest point of the lowest path that was found on which the guest can travel without end in at least one direction, counted from the defect's lowest form (a form is a relaxed local minimum), at a fixed charge and spin. As for diffusion in equilibrium, the path needn't pass through that form, though a guest that starts there has to get out of it first. The guest may take a host atom's site while that atom stays beside it (within 3.3 Å for the lowest form, unless the path has a lower one, and about 4.7 Å on the way, or 0.3 Å more in the larger cell). It leaves out the energy to form the defect, and any trapping at others.", "method": "Plane-wave PAW DFT in our DFT code, on the host's measured lattice (Physical Review B 65, 092105, 2002), with the supercell fixed and all atoms free, but for one far atom in each layer, whose two coordinates along the layer were fixed to keep the layers in register. Forms were relaxed from many starts and joined by climbing-image elastic bands, in r²SCAN at 420 eV, in 72 sites with one mean-value k-point. The search then went on from its low forms and hops in 192 sites with one mean-value k-point. In all it took 64 relaxations and 34 bands in r²SCAN. r²SCAN's barrier is from single points on the deciding structures, at 520 eV with 2×2×2 k-points. HSE06's adds to each of those the change from r²SCAN to HSE06 in the 72-site cell, where both relaxed the forms and the bands. HSE06 had no search of its own. The barrier has no spin polarisation. Single points at 420 eV, with the searches' k-points, then tested the lowest form and the highest saddle against r²SCAN's triplet and, if that lay under 2.5 eV above, against a start with opposite spins. Warnings about magnetism can come from those. A charged cell has a uniform background, and no correction, which would nearly cancel in a barrier. There is no zero-point, thermal, spin–orbit or added dispersion term.", "known_errors": "Against measured barriers of interstitials, r²SCAN missed 13 in covalent semiconductors, mostly silicon, by 0.11 eV on average (at worst 0.75 too low); 5 of H, Li and He in TiO₂, SnO₂ and In₂O₃ by 0.42 eV on average (at worst 1.15 too low); and 10 loosely measured ones, most in nitrides, by 0.43 eV on average (at worst 1.15 too low). HSE06 did about as well. None was of a halogen or in HfO₂, ZrO₂ or Al₂O₃, and a measured barrier can include trapping or be along a harder direction. The search can miss a lower form or path. A second one, with other random starts and twice the effort, moved 3 of 97 barriers by over 0.1 eV. VASP, on the same structures, came within 0.02 eV of 18 r²SCAN barriers of closed-shell defects in hosts with a gap, on average, and 0.11 at worst.", "doubts": ["Some of these results are doubtful; see the notes after them."], "migration_barrier_eV": {"r2SCAN": 1.43, "HSE06": 1.38}, "r2SCAN_barrier_is_for_travel": "within the (0 0 1) plane", "directions": {"about": "These are r²SCAN's as relaxed, and those by extent count from form A. Directions and planes are in the conventional cell, and stand for their equivalents, which together may span more dimensions than one path does. All but the lowest had a lighter search, and so are upper bounds.", "r2SCAN_barriers_by_extent_of_travel_eV": {"within the (0 0 1) plane": 1.43}}, "path": {"about": "Structures and energies here are r²SCAN's as relaxed, before the final single points, and energies count from form A. A letter stands for all of a form's copies by symmetry, and a hop may be taken either way. Up to five of the lowest forms are listed, with those on the path. Other atoms than those named may lie well off their sites.", "forms": {"A": {"r2SCAN_energy_eV": 0.0, "is": "In between the sites. Nearest to the guest are 6 S at 2.57 to 2.58 Å."}, "B": {"r2SCAN_energy_eV": 2.11, "is": "In between the sites. Nearest to the guest are 4 S at 2.31 to 2.51 Å and 1 Mo at 2.75 Å."}}, "hops": [{"hop": 1, "between": ["A", "A"], "largest_moves": "In by 3.2 Å", "r2SCAN_energies_along_it_eV": [0.0, 0.13, 0.85, 1.43, 1.13, 0.43, 0.07, 0.0], "is_the_highest": true}], "a_sequence_of_hops_that_repeats": [1], "at_the_highest_saddle": "Nearest to the guest are 2 S at 2.38 Å and 4 S at 2.87 to 2.88 Å."}, "r2SCAN_as_relaxed_by_sites_in_the_supercell_eV": {"72": 1.68, "192": 1.43, "72, for the larger cell's form and saddle": 1.68}, "structures": {"about": "The cells are the host's measured ones. The atoms are those within 4.5 Å of the guest, in Å from it, as r²SCAN relaxed them. The saddle needn't lie beside the lowest form.", "space_group": "P6_3/mmc (194)", "conventional_cell_ang": [[3.169, 0.0, 0.0], [-1.585, 2.744, 0.0], [0.0, 0.0, 12.324]], "supercell_ang": [[12.676, 0.0, 0.0], [-6.338, 10.978, 0.0], [0.0, 0.0, 24.648]], "lowest_form": ["In 0.00 0.00 0.00", "S 0.00 -1.89 -1.75", "S 0.00 1.89 1.75", "S -1.64 -0.94 1.75", "S 1.64 -0.94 1.75", "S 1.64 0.95 -1.75", "S -1.64 0.95 -1.75", "Mo 0.00 -1.84 3.26", "Mo -1.59 0.92 3.26", "Mo 1.60 -0.92 -3.26", "Mo -1.60 -0.92 -3.26", "Mo 0.00 1.84 -3.26", "Mo 1.60 0.92 3.26", "S -3.16 -1.82 -1.67", "S 3.16 -1.82 -1.66", "S 0.00 -3.65 1.66", "S -3.16 1.83 1.66", "S 3.16 1.82 1.66", "S 0.00 3.65 -1.66"], "highest_saddle": ["In 0.00 0.00 0.00", "S 1.01 0.58 2.08", "S -1.03 -0.59 -2.07", "S 2.24 -0.49 -1.72", "S 0.69 2.19 -1.72", "S -0.70 -2.19 1.72", "S -2.25 0.49 1.72", "Mo 0.69 0.40 -3.37", "Mo -0.71 -0.41 3.38", "S -0.69 3.21 1.74", "S 2.43 -2.20 1.74", "S 0.67 -3.21 -1.74", "S -2.45 2.19 -1.74", "Mo 0.88 2.41 3.43", "Mo 2.53 -0.45 3.43", "Mo -0.89 -2.42 -3.42", "Mo -2.54 0.44 -3.42", "S 2.43 3.24 1.76", "S 4.02 0.49 1.76", "S -2.44 -3.24 -1.75", "S -4.03 -0.49 -1.75"]}, "notes_on_the_results": {"doubts": ["r²SCAN's barrier changed by -0.25 eV from the smaller supercell to the larger, so it may not be converged in the cell's size. The larger has twice as many layers but is only 15% wider, so the guest is hardly more dilute along them."]}, "warnings_in_any_run_including_those_set_aside": {"cutoff_below_recommended": "The cutoff of 420 eV is below the recommended 500 eV.", "changed_orbitals": "An atom's p, d or f electrons moved to other orbitals or atoms between two SCF runs.", "neb_end_point": "The last end point has a residual force of 0.0733 eV/Å, so the barrier from this end point is underestimated.", "neb_electronic_states": "The barrier may be based on energies from two different electronic states.", "gap_may_close": "The band gap may be spurious or overestimated because this calculation uses exact exchange with too few k-points.", "lost_moment": "An atom or the cell lost its initial magnetic moment."}, "run_times": ["a first look at one charge, with several r²SCAN relaxations side by side, in our DFT code (73 atoms): 239 s on 16 vCPUs (AMD EPYC).", "a stretch of the search, which is many r²SCAN relaxations and elastic bands, in our DFT code, 2 runs (73 to 193 atoms): 5,673 to 5,760 s each on 16 vCPUs (AMD EPYC).", "r²SCAN single point, in our DFT code, 2 runs (73 atoms): 19 to 21 s each on 16 vCPUs (AMD EPYC).", "r²SCAN single point, at the higher cutoff and on the finer mesh, in our DFT code, 2 runs (193 atoms): 246 to 269 s each on 16 vCPUs (AMD EPYC).", "relaxations in r²SCAN and then in HSE06, in our DFT code (73 atoms): 86 s on 16 vCPUs (AMD EPYC).", "elastic bands in r²SCAN and then in HSE06, with their ends' relaxations, in our DFT code (73 atoms): 376 s on 16 vCPUs (AMD EPYC).", "HSE06 single point, in our DFT code (73 atoms): 67 s on 16 vCPUs (AMD EPYC).", "r²SCAN single points that test a closed shell against spin-polarised states, in our DFT code (193 atoms): 545 s on 16 vCPUs (AMD EPYC).", "r²SCAN and HSE06 single points that test a closed shell against spin-polarised states, in our DFT code, 2 runs (73 atoms): 302 to 424 s each on 16 vCPUs (AMD EPYC)."]}